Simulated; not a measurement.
{"formula": "C27H27NO4", "space_group": "P1", "property": "electric field gradients and quadrupole couplings", "method": {"name": "r²SCAN+rVV10", "program": "dft", "known_error": "In our tests on 74 crystals, 83 quadrupole couplings of various elements lay typically 10% from the measured ones, and within 25% four times in five, though small ones can be far off."}, "notes": ["The gradients are for atoms at rest. Vzz is the tensor's principal value of largest size. A coupling is the size of eQVzz/h, for the isotope's tabulated quadrupole moment Q (Stone, IAEA, INDC(NDS)-0833, 2021). A site's number counts its element's sites in the structure's order.", "Our tests had no ²H, and no ¹⁴N in a molecule. Where water or a CH₃, NH₃ or NH₄ group turns, a measured coupling is an average, and can be far smaller.", "The remaining notes are on the crystal's structure and ground state.", "In a crystal of molecules, the gap in r²SCAN+rVV10 was typically 35 to 45% narrower than by G₀W₀ in our tests."], "caution": "Some of these results are doubtful; see the notes after them.", "structure": {"cell": {"a": 6.135, "b": 8.052, "c": 11.714, "alpha": 71.85, "beta": 83.71, "gamma": 68.13}, "sites": [["C", "1a", 0, 0, 0], ["C", "1a", 0.008, 0.054, 0.7773], ["C", "1a", 0.0475, 0.4219, 0.515], ["C", "1a", 0.0727, 0.4816, 0.9279], ["C", "1a", 0.057, 0.8841, 0.6221], ["C", "1a", 0.1047, 0.9461, 0.1118], ["C", "1a", 0.1355, 0.3397, 0.763], ["C", "1a", 0.1386, 0.4483, 0.057], ["C", "1a", 0.1324, 0.9632, 0.8998], ["C", "1a", 0.152, 0.9694, 0.6797], ["C", "1a", 0.1723, 0.8165, 0.5279], ["C", "1a", 0.3433, 0.8386, 0.127], ["C", "1a", 0.3702, 0.8528, 0.9172], ["C", "1a", 0.3703, 0.9826, 0.6401], ["C", "1a", 0.3874, 0.8325, 0.4886], ["C", "1a", 0.4732, 0.7891, 0.0303], ["C", "1a", 0.4854, 0.9161, 0.5454], ["C", "1a", 0.6677, 0.3903, 0.4277], ["C", "1a", 0.7103, 0.3325, 0.5504], ["C", "1a", 0.7132, 0.3826, 0.7905], ["C", "1a", 0.7365, 0.0128, 0.2426], ["C", "1a", 0.8127, 0.4685, 0.3476], ["C", "1a", 0.9003, 0.3475, 0.597], ["C", "1a", 0.9409, 0.2793, 0.7334], ["C", "1a", 0.937, 0.2417, 0.1462], ["C", "1a", 0.9703, 0.0378, 0.2064], ["C", "1a", 1.0033, 0.4833, 0.3919], ["H", "1a", 0.0152, 0.5617, 0.0892], ["H", "1a", 0.1196, 0.5423, 0.3304], ["H", "1a", 0.0847, 0.9879, 0.2847], ["H", "1a", 0.0967, 0.4864, 0.7119], ["H", "1a", 0.0916, 0.7519, 0.485], ["H", "1a", 0.2006, 0.4323, 0.5457], ["H", "1a", 0.2558, 0.2075, 0.9442], ["H", "1a", 0.3077, 0.2584, 0.7361], ["H", "1a", 0.3165, 0.4469, 0.0607], ["H", "1a", 0.4267, 0.7981, 0.2134], ["H", "1a", 0.4559, 0.044, 0.6825], ["H", "1a", 0.4784, 0.8138, 0.8438], ["H", "1a", 0.4794, 0.7784, 0.416], ["H", "1a", 0.5204, 0.3745, 0.3945], ["H", "1a", 0.5687, 0.3439, 0.777], ["H", "1a", 0.657, 0.702, 0.0408], ["H", "1a", 0.5973, 0.2704, 0.6114], ["H", "1a", 0.6525, 0.931, 0.5155], ["H", "1a", 0.6235, 0.0579, 0.1648], ["H", "1a", 0.6673, 0.533, 0.7479], ["H", "1a", 0.6422, 0.0949, 0.303], ["H", "1a", 0.7333, 0.3565, 0.8864], ["H", "1a", 0.7764, 0.5164, 0.2521], ["H", "1a", 0.7665, 0.8655, 0.2884], ["H", "1a", 0.8267, 0.8924, 0.8293], ["H", "1a", 0.8144, 0.0827, 0.9881], ["H", "1a", 0.8896, 0.8711, 0.6511], ["O", "1a", 0.144, 0.2689, 0.1347], ["O", "1a", 0.7548, 0.3641, 0.1042], ["O", "1a", 0.789, 0.0268, 0.7928], ["O", "1a", 0.9552, 0.6389, 0.866], ["N", "1a", 0.1572, 0.3305, 0.8875]], "relaxed_in": "r²SCAN+rVV10", "starting_structure": "a measured one from the Crystallography Open Database"}, "values": {"sites": {"C1": {"Vzz_1e21_V_per_m2": 2.71, "asymmetry": 0.04}, "C2": {"Vzz_1e21_V_per_m2": 2.63, "asymmetry": 0.17}, "C3": {"Vzz_1e21_V_per_m2": 2.73, "asymmetry": 0.1}, "C4": {"Vzz_1e21_V_per_m2": 3.37, "asymmetry": 0.39}, "C5": {"Vzz_1e21_V_per_m2": 3.07, "asymmetry": 0.09}, "C6": {"Vzz_1e21_V_per_m2": 2.57, "asymmetry": 0.61}, "C7": {"Vzz_1e21_V_per_m2": 3.17, "asymmetry": 0.39}, "C8": {"Vzz_1e21_V_per_m2": 4.52, "asymmetry": 0.35}, "C9": {"Vzz_1e21_V_per_m2": 2.7, "asymmetry": 0.43}, "C10": {"Vzz_1e21_V_per_m2": 2.45, "asymmetry": 0.53}, "C11": {"Vzz_1e21_V_per_m2": 2.84, "asymmetry": 0.22}, "C12": {"Vzz_1e21_V_per_m2": 2.68, "asymmetry": 0.27}, "C13": {"Vzz_1e21_V_per_m2": 2.96, "asymmetry": 0.11}, "C14": {"Vzz_1e21_V_per_m2": 2.66, "asymmetry": 0.13}, "C15": {"Vzz_1e21_V_per_m2": 2.95, "asymmetry": 0.19}, "C16": {"Vzz_1e21_V_per_m2": 3.35, "asymmetry": 0.02}, "C17": {"Vzz_1e21_V_per_m2": 2.88, "asymmetry": 0.16}, "C18": {"Vzz_1e21_V_per_m2": 2.89, "asymmetry": 0.2}, "C19": {"Vzz_1e21_V_per_m2": 2.83, "asymmetry": 0.1}, "C20": {"Vzz_1e21_V_per_m2": 1.22, "asymmetry": 0.18}, "C21": {"Vzz_1e21_V_per_m2": 0.98, "asymmetry": 0.09}, "C22": {"Vzz_1e21_V_per_m2": 2.83, "asymmetry": 0.17}, "C23": {"Vzz_1e21_V_per_m2": 2.69, "asymmetry": 0.43}, "C24": {"Vzz_1e21_V_per_m2": -0.71, "asymmetry": 0.95}, "C25": {"Vzz_1e21_V_per_m2": -3.9, "asymmetry": 0.9}, "C26": {"Vzz_1e21_V_per_m2": -1.08, "asymmetry": 0.73}, "C27": {"Vzz_1e21_V_per_m2": 2.8, "asymmetry": 0.26}, "H1": {"Vzz_1e21_V_per_m2": 2.74, "asymmetry": 0.08, "isotope": "2H", "quadrupole_coupling_size_MHz": 0.189, "highest_NQR_line_MHz": 0.145}, "H2": {"Vzz_1e21_V_per_m2": 2.86, "asymmetry": 0.06, "isotope": "2H", "quadrupole_coupling_size_MHz": 0.198, "highest_NQR_line_MHz": 0.152}, "H3": {"Vzz_1e21_V_per_m2": 2.66, "asymmetry": 0.01, "isotope": "2H", "quadrupole_coupling_size_MHz": 0.184, "highest_NQR_line_MHz": 0.138}, "H4": {"Vzz_1e21_V_per_m2": 2.65, "asymmetry": 0.07, "isotope": "2H", "quadrupole_coupling_size_MHz": 0.183, "highest_NQR_line_MHz": 0.14}, "H5": {"Vzz_1e21_V_per_m2": 2.87, "asymmetry": 0.06, "isotope": "2H", "quadrupole_coupling_size_MHz": 0.198, "highest_NQR_line_MHz": 0.152}, "H6": {"Vzz_1e21_V_per_m2": 2.89, "asymmetry": 0.08, "isotope": "2H", "quadrupole_coupling_size_MHz": 0.2, "highest_NQR_line_MHz": 0.154}, "H7": {"Vzz_1e21_V_per_m2": 3.62, "asymmetry": 0.18, "isotope": "2H", "quadrupole_coupling_size_MHz": 0.25, "highest_NQR_line_MHz": 0.199}, "H8": {"Vzz_1e21_V_per_m2": 2.77, "asymmetry": 0.06, "isotope": "2H", "quadrupole_coupling_size_MHz": 0.191, "highest_NQR_line_MHz": 0.146}, "H9": {"Vzz_1e21_V_per_m2": 2.6, "asymmetry": 0.07, "isotope": "2H", "quadrupole_coupling_size_MHz": 0.18, "highest_NQR_line_MHz": 0.138}, "H10": {"Vzz_1e21_V_per_m2": 2.89, "asymmetry": 0.07, "isotope": "2H", "quadrupole_coupling_size_MHz": 0.2, "highest_NQR_line_MHz": 0.153}, "H11": {"Vzz_1e21_V_per_m2": 2.86, "asymmetry": 0.06, "isotope": "2H", "quadrupole_coupling_size_MHz": 0.198, "highest_NQR_line_MHz": 0.151}, "H12": {"Vzz_1e21_V_per_m2": 2.88, "asymmetry": 0.05, "isotope": "2H", "quadrupole_coupling_size_MHz": 0.199, "highest_NQR_line_MHz": 0.152}, "H13": {"Vzz_1e21_V_per_m2": 2.92, "asymmetry": 0.07, "isotope": "2H", "quadrupole_coupling_size_MHz": 0.202, "highest_NQR_line_MHz": 0.155}, "H14": {"Vzz_1e21_V_per_m2": 2.88, "asymmetry": 0.06, "isotope": "2H", "quadrupole_coupling_size_MHz": 0.199, "highest_NQR_line_MHz": 0.152}, "H15": {"Vzz_1e21_V_per_m2": 2.95, "asymmetry": 0.04, "isotope": "2H", "quadrupole_coupling_size_MHz": 0.204, "highest_NQR_line_MHz": 0.155}, "H16": {"Vzz_1e21_V_per_m2": 2.95, "asymmetry": 0.07, "isotope": "2H", "quadrupole_coupling_size_MHz": 0.204, "highest_NQR_line_MHz": 0.156}, "H17": {"Vzz_1e21_V_per_m2": 2.95, "asymmetry": 0.06, "isotope": "2H", "quadrupole_coupling_size_MHz": 0.204, "highest_NQR_line_MHz": 0.156}, "H18": {"Vzz_1e21_V_per_m2": 2.9, "asymmetry": 0.06, "isotope": "2H", "quadrupole_coupling_size_MHz": 0.2, "highest_NQR_line_MHz": 0.153}, "H19": {"Vzz_1e21_V_per_m2": 2.82, "asymmetry": 0.04, "isotope": "2H", "quadrupole_coupling_size_MHz": 0.195, "highest_NQR_line_MHz": 0.148}, "H20": {"Vzz_1e21_V_per_m2": 2.76, "asymmetry": 0.05, "isotope": "2H", "quadrupole_coupling_size_MHz": 0.191, "highest_NQR_line_MHz": 0.145}, "H21": {"Vzz_1e21_V_per_m2": 2.81, "asymmetry": 0.03, "isotope": "2H", "quadrupole_coupling_size_MHz": 0.194, "highest_NQR_line_MHz": 0.147}, "H22": {"Vzz_1e21_V_per_m2": 2.8, "asymmetry": 0.02, "isotope": "2H", "quadrupole_coupling_size_MHz": 0.194, "highest_NQR_line_MHz": 0.146}, "H23": {"Vzz_1e21_V_per_m2": 2.9, "asymmetry": 0.05, "isotope": "2H", "quadrupole_coupling_size_MHz": 0.2, "highest_NQR_line_MHz": 0.153}, "H24": {"Vzz_1e21_V_per_m2": 2.8, "asymmetry": 0.03, "isotope": "2H", "quadrupole_coupling_size_MHz": 0.193, "highest_NQR_line_MHz": 0.147}, "H25": {"Vzz_1e21_V_per_m2": 3.56, "asymmetry": 0.16, "isotope": "2H", "quadrupole_coupling_size_MHz": 0.246, "highest_NQR_line_MHz": 0.194}, "H26": {"Vzz_1e21_V_per_m2": 2.88, "asymmetry": 0.06, "isotope": "2H", "quadrupole_coupling_size_MHz": 0.199, "highest_NQR_line_MHz": 0.152}, "H27": {"Vzz_1e21_V_per_m2": 2.93, "asymmetry": 0.07, "isotope": "2H", "quadrupole_coupling_size_MHz": 0.202, "highest_NQR_line_MHz": 0.155}, "O1": {"Vzz_1e21_V_per_m2": 16.2, "asymmetry": 0.42, "isotope": "17O", "quadrupole_coupling_size_MHz": 10.0, "highest_NQR_line_MHz": 2.91}, "O2": {"Vzz_1e21_V_per_m2": -14.5, "asymmetry": 0.07, "isotope": "17O", "quadrupole_coupling_size_MHz": 8.99, "highest_NQR_line_MHz": 2.69}, "O3": {"Vzz_1e21_V_per_m2": -17.2, "asymmetry": 0.91, "isotope": "17O", "quadrupole_coupling_size_MHz": 10.7, "highest_NQR_line_MHz": 2.86}, "O4": {"Vzz_1e21_V_per_m2": -14.3, "asymmetry": 0.37, "isotope": "17O", "quadrupole_coupling_size_MHz": 8.86, "highest_NQR_line_MHz": 2.59}, "N": {"Vzz_1e21_V_per_m2": -8.08, "asymmetry": 0.19, "Vzz_axis": "at 90° to the line to its nearest atom, an H", "isotope": "14N", "quadrupole_coupling_size_MHz": 3.99, "highest_NQR_line_MHz": 3.19}}}, "ground_state": {"method": "r²SCAN+rVV10", "program": "dft", "energy_above_hull_meV_per_atom": 172, "magnetic_order": "none"}, "notes_on_the_results": {"notes": ["By Löwdin's projections, N's p orbital along the axis of Vzz holds 1.61 electrons, and the two across it 1.23 each on average. These counts move charge from anions to cations, so they compare only between sites with like neighbours, and to about 0.03 electron. In our tests such counts followed large changes of a gradient, but not always those of about 10%.", "Where the asymmetry is near 1, Vzz's sign and axis say little.", "The remaining notes are on the crystal's structure and ground state.", "Its volume ends 7% smaller than in the measured structure from which it began. The calculation leaves out thermal and zero-point expansion."]}, "run_times": {"this_property": ["r²SCAN+rVV10 single point with electric field gradients (59 atoms, 90 k-points): 80 s on 16 vCPUs (Intel Xeon).", "r²SCAN+rVV10 single point (59 atoms, 90 k-points): 1.7 min on 16 vCPUs (Intel Xeon).", "Together these used 49 vCPU-minutes."]}}